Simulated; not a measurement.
{"material": "rutile TiO₂ with 1 Ga for Ti and 1 Cl for O in 16 formula units, in the lowest arrangement found, stress-free", "wanted": "its permittivity, soft modes and gap, as a capacitor's dielectric", "series": ["rutile TiO₂ with 1 M for Ti and 1 Cl for O in 16 formula units, in the lowest arrangement found, stress-free: M changes", "rutile TiO₂ with 1 Ga for Ti in 16 formula units, made neutral, in the lowest arrangement found, stress-free: what makes it neutral changes", "rutile TiO₂ with n times 1 Ga for Ti and 1 Cl for O, in the lowest arrangement found, stress-free: the share changes"], "method": "Plane-wave PAW DFT in VASP 6.6.1 (a patched build, r10), at 0 K and without spin, in a neutral periodic cell, Ti₁₅GaO₃₁Cl. It has a cutoff of 600 eV, mostly the GW potentials, a correction for Pulay stress, and 8 k-points, moved a quarter of a step off Γ. The learned potential PET-MAD relaxed all 8 distinct arrangements of the added and missing atoms. It then searched for distortions from 178 shaken starts, and PBEsol relaxed its lowest 6 minima and went on from the lowest. The arrangements had two searches, of which the second and longer favoured symmetric ones, and replaced the first only if PBEsol put it 3 meV per formula unit lower. Each functional relaxed the atoms and the lattice itself, and went on downhill wherever a vibration at Γ was unstable, alone or with a strain, whose stiffness was taken from the learned potential. So only distortions with this cell's period were tried. Force constants are by central differences: along all 141 directions in PBEsol, and along the soft and polar ones (17 in r²SCAN+rVV10 and 18 in the LDA) in the others, with PBEsol's between the rest. Optical permittivities and Born charges are by perturbation theory, which VASP doesn't have for meta-GGAs. So each permittivity that is labelled r²SCAN+rVV10 has that functional's structure and forces, but PBEsol's optical part and Born charges on that structure. For fields of 1 MV/cm, the atoms are relaxed at fixed strain under the field's forces on their zero-field Born charges, with the symmetry that the field leaves. Gaps are on a finer mesh through Γ. A hybrid's is for the r²SCAN+rVV10 structure, as PBEsol's gap there plus the hybrid's change from it on a coarse mesh. The dielectric-dependent hybrid is PBE0 with its share of exact exchange set to 1 over PBEsol's mean optical permittivity there. In r²SCAN+rVV10 the force on an atom of Ga has a numerical ripple as it crosses the real-space grid. That was measured by sliding the whole crystal rigidly, at one k-point, and taken off the force constants, though some of it remains in the structure and in the values in a field. ", "definitions": "Permittivities are relative and at fixed strain, for one domain with classical ions at 0 K, and have no part from moving walls, hopping defects or carriers. a, b and c are the conventional axes of the ideal rutile structure, as this cell deforms them. Where it shears them, values along a, b and c are along the three perpendicular directions that lie nearest to them. A mean is a third of the trace. A numerical range is for every force constant being 0.1 eV/Å² stiffer or softer, and a permittivity is given as over a value where a direction that carries a dipole is too flat to resolve. The permittivity between two fields is the change in electric displacement over the change in field, each applied to the relaxed cell. An axis's soft mode is the lowest transverse vibration that gives at least a tenth of the ions' permittivity along it, or else the one that gives most. Where several give about a tenth, a slight change in the forces can change which that is. A negative frequency is an imaginary one. A polar distortion is one that allows a polarisation which the ions on their ideal sites wouldn't, and may be only a dopant's off-centring. Shifts are from the nearest ideal sites, less the anions' mean shift. Their polarisation has no part from the electrons, and includes that of the atoms that move around a dopant or vacancy, which isn't ferroelectricity. Space groups hold within 0.012 Å, and coordinations are Hoppe's effective ones. A cell's framework is the bonds of the cations on Ti's sites, up to 1.3 times each one's mean length. The cell counts as its phase while it keeps most of the ideal framework's bonds, gains few others, and keeps roughly its shape, so it may be tilted, distorted, or rebuilt around a dopant.", "known_errors": ["Against measurements, where the first method is judged by marks that were set beforehand. In these checks alone, a cell with any polar distortion counts as having a 1/ε of 0, since none of the measured crystals is ferroelectric.", "1/ε of rutile, anatase, SnO₂ and GeO₂ at room temperature, in r²SCAN+rVV10, PBEsol and the LDA: 7 values are off by a mean 27%, 31% and 21%, or with signs −23%, −31% and −19% (mark 20%). That misses.", "1/ε of rutile, titanates and BaZrO₃ under 50 K, in r²SCAN+rVV10, PBEsol and the LDA: 6 values are off by a mean 32%, 49% and 31%, or with signs −27%, −49% and −2.7% (mark 20%). That misses.", "1/ε between undoped oxides or their axes, in r²SCAN+rVV10, PBEsol and the LDA: 20 changes are off by 23%, 24% and 26% of their mean size (mark 50%); the sign is right in 20, 20 and 20 of 20 (mark 80%). That passes. Scored again afterwards, with each polar cell's own permittivity: 20 changes are off by 24%, 26% and 26% of their mean size; the sign is right in 20, 19 and 20 of 20.", "1/ε with doping or alloying, in rutile, perovskites and MgO, where Al in rutile has only a sign, in r²SCAN+rVV10, PBEsol and the LDA: 7 changes are off by 132%, 122% and 136% of their mean size (mark 50%); the sign is right in 8, 5 and 7 of 10 (mark 80%). That misses. Scored again afterwards, with each polar cell's own permittivity: 7 changes are off by 62%, 72% and 63% of their mean size; the sign is right in 8, 6 and 7 of 10.", "SrTiO₃'s permittivity between ±1 MV/cm at room temperature, from a fit that is probably extrapolated, and which of two directions in rutile a field lowers more, in r²SCAN+rVV10, PBEsol and the LDA: 1 value is off by 39%, 54% and 17%, or with signs 39%, 54% and 17% (mark 30%); the sign is right in 1, 1 and 1 of 1 (mark 100%). That misses.", "Undoped oxides' soft modes at room temperature, in r²SCAN+rVV10, PBEsol and the LDA: 11 values are off by a mean 17%, 27% and 15%, or with signs −14%, −27% and −9% (mark 15%). That misses.", "Undoped oxides' lattice constants at room temperature, in r²SCAN+rVV10, PBEsol and the LDA: 12 values are off by a mean 0.2%, 0.3% and 1.2%, or with signs −0.2%, −0.3% and −1.2% (mark 0.5%). That passes.", "Undoped oxides' optical permittivity, which for the first method is PBEsol's on its structure, in r²SCAN+rVV10, PBEsol and the LDA: 7 values are off by a mean 15%, 16% and 15%, or with signs 15%, 16% and 15% (mark 10%). That misses.", "Undoped oxides' gaps, mostly optical ones, in HSE06, the dielectric-dependent hybrid, r²SCAN+rVV10, PBEsol and the LDA: 18 values are off by a mean 8%, 6%, 29%, 42% and 40%, or with signs −2.6%, 3.0%, −29%, −42% and −40% (mark 10%); 11 changes are off by 38%, 20%, 38%, 48% and 43% of their mean size (mark 50%); the sign is right in 10, 11, 10, 9 and 10 of 11 (mark 80%). That passes.", "Undoped rutile TiO₂ is much too soft here. Its permittivity in r²SCAN+rVV10 is about 270 along a and 440 along c, against a measured 90 and 167 at room temperature, and 115 and 251 at 4 K (Samara and Peercy). So it probably turns polar too readily with strain or dopants. In PBEsol even the stress-free crystal distorts, by its vibration at (½, ½, ¼), which the real one doesn't.", "A ferroelectric cell's permittivity is that of one frozen domain. So a dopant or strain that makes it more polar can lower it here, and yet raise it at room temperature, by bringing the Curie point nearer. No such permittivity has a check against measurements.", "A finer k-mesh moved a soft mode's force constant by up to 0.1 eV/Å² in rutile, anatase and SrTiO₃, which is about 3% of a permittivity of 100, and 30% of one of 1,000. Equivalent axes can differ by as much. Four cases were repeated whole on finer meshes, which moved their gaps by under 1%.", "In the first 63 repeats in Quantum ESPRESSO, with other potentials, PBEsol's 1/ε differed by a median 3%. Soft crystals differed more: KTaO₃'s permittivity was about 330 here and 2,500 there, and BaO's 109 and 75.", "A doped cell is one arrangement, and not an average over them. So the arrangement, and the cell's shape, can decide the sign of a change, and of a trend with the share.", "The learned potential slightly favours polar forms. Of the first 135 cells that were searched again from another seed, two ended lower, by 1 and 4 meV per formula unit. "], "doubts": ["Some of these results are doubtful; see the notes after them."], "static_permittivity_along_a_b_c": {"r²SCAN+rVV10": [92.1, 92.1, 244], "PBEsol": [104, 104, 262], "LDA": [103, 103, 356]}, "mean_static_permittivity": {"r²SCAN+rVV10": 143, "PBEsol": 157, "LDA": 188}, "principal_static_permittivities": {"r²SCAN+rVV10": [45.8, 138, 244], "PBEsol": [40.0, 167, 264], "LDA": [65.7, 137, 360]}, "optical_permittivity_along_a_b_c": {"PBEsol on the r²SCAN+rVV10 structure": [6.7, 6.7, 8.15], "PBEsol": [6.6, 6.6, 8.08], "LDA": [6.86, 6.86, 8.29]}, "along c (the most polarisable axis in PBEsol)": {"static_permittivity's_numerical_range": {"r²SCAN+rVV10": [219, 279], "PBEsol": [234, 304], "LDA": [302, 445]}, "permittivity_between_fields_of_±1_MV_per_cm": {"r²SCAN+rVV10": 207, "PBEsol": 227, "LDA": 262}, "polarisation_gained_in_each_field_uC_per_cm2": {"r²SCAN+rVV10": [19.27, 17.18], "PBEsol": [21.82, 18.12], "LDA": [25.14, 21.09]}, "energy_stored_in_each_field_J_per_cm3": {"r²SCAN+rVV10": [9.16, 8.04], "PBEsol": [10.39, 8.5], "LDA": [9.93, 9.07]}}, "soft_mode_along_a_b_c_per_cm": {"r²SCAN+rVV10": [73, 73, 58], "PBEsol": [67, 67, 57], "LDA": [66, 66, 50]}, "its_share_of_the_ions'_permittivity": {"r²SCAN+rVV10": [0.19, 0.19, 0.53], "PBEsol": [0.24, 0.24, 0.54], "LDA": [0.18, 0.18, 0.68]}, "the_cell's_lowest_and_highest_optical_vibration_per_cm": {"PBEsol": [57, 838]}, "gap_eV": {"r²SCAN+rVV10": 2.33, "PBEsol": 1.97, "LDA": 1.91, "HSE06": 3.52, "dielectric-dependent hybrid": 3.22}, "dielectric-dependent_hybrid's_share_of_exact_exchange": 0.139, "space_group": {"r²SCAN+rVV10": "Cm, whose arrangement is itself polar", "PBEsol": "Cm, whose arrangement is itself polar", "LDA": "Cm, whose arrangement is itself polar"}, "a_b_c_A": {"r²SCAN+rVV10": [4.633, 4.633, 2.963], "PBEsol": [4.645, 4.645, 2.952], "LDA": [4.592, 4.592, 2.932]}, "angles_deg": {"r²SCAN+rVV10": [90.0, 90.0, 88.1], "PBEsol": [89.9, 89.9, 88.0], "LDA": [89.9, 89.9, 88.4]}, "volume_per_formula_unit_A3": {"r²SCAN+rVV10": 31.78, "PBEsol": 31.83, "LDA": 30.9}, "mean_polar_shift_of_Ti_along_a_b_c_A": {"r²SCAN+rVV10": [-0.072, -0.072, -0.013], "PBEsol": [-0.08, -0.08, -0.017], "LDA": [-0.06, -0.06, -0.013]}, "polarisation_of_the_ions'_shifts_by_formal_charges_uC_per_cm2": {"r²SCAN+rVV10": 18.3, "PBEsol": 20.5, "LDA": 15.4}, "what_explains_them_in_r²SCAN+rVV10": {"by_element": {"Ti": {"mean_bond_A": 1.944, "shortest_bond_A": 1.768, "coordination": 5.5, "largest_shift_A": 0.42, "mean_PBEsol_born_charge_along_a_b_c_e": [5.71, 5.71, 7.22]}, "Ga": {"mean_bond_A": 1.965, "shortest_bond_A": 1.931, "coordination": 6.0, "largest_shift_A": 0.09, "mean_PBEsol_born_charge_along_a_b_c_e": [4.02, 4.02, 4.13]}, "O": {"largest_shift_A": 0.15, "mean_PBEsol_born_charge_along_a_b_c_e": [-2.85, -2.85, -3.58]}, "Cl": {"largest_shift_A": 0.08, "mean_PBEsol_born_charge_along_a_b_c_e": [-1.29, -1.29, -1.46]}}, "framework's_bonds": {"ideal": 96, "lost": 0, "new": 0}, "valence_edge": {"over_the_mean_potential_at_the_oxygen_cores_eV": 122.82, "elements'_shares": {"O": 0.94}}, "conduction_edge": {"over_the_mean_potential_at_the_oxygen_cores_eV": 125.15, "elements'_shares": {"Ti": 0.94, "O": 0.05}}}, "changes": {"from": "rutile TiO₂, stress-free", "1000 over the mean static permittivity": {"r²SCAN+rVV10": 3.9, "PBEsol": 4.3, "LDA": 1.2, "methods_agree_on_the_sign": "yes"}, "the permittivity between fields of ±1 MV/cm along the most polarisable axis": {"r²SCAN+rVV10": -97.0, "PBEsol": -188.0, "LDA": -10.0, "methods_agree_on_the_sign": "yes"}, "the gap, in eV": {"r²SCAN+rVV10": 0.12, "PBEsol": 0.1, "LDA": 0.07, "HSE06": 0.12, "dielectric-dependent hybrid": 0.22, "methods_agree_on_the_sign": "yes"}}, "r²SCAN+rVV10_structure": {"cell_A": [[4.711, 4.711, 5.93], [4.706, 4.706, -5.922], [-4.558, 4.554, -5.926]], "fractional_positions": {"Ti": "0.1192 0.3721 0.9988; 0.9903 0.9909 0.9976; 0.3688 0.1208 0.9993; 0.0916 0.8616 0.5000; 0.9951 0.4956 0.5000; 0.3606 0.5912 0.5000; 0.2384 0.2325 0.5000; 0.6368 0.3918 0.5000; 0.5307 0.0362 0.5000; 0.2375 0.7425 0.9961; 0.6204 0.8710 0.0012; 0.4926 0.4886 0.0024; 0.8695 0.6200 0.0007; 0.7414 0.2386 0.0039; 0.7401 0.7511 0.5000", "Ga": "0.8845 0.1339 0.5000", "O": "0.1019 0.0930 0.5000; 0.2252 0.2781 0.6939; 0.4805 0.0353 0.6946; 0.0313 0.4720 0.3061; 0.0987 0.5980 0.0000; 0.2859 0.2299 0.3054; 0.1579 0.1526 0.0049; 0.3487 0.3488 0.9997; 0.5987 0.0980 0.0000; 0.0317 0.9743 0.8075; 0.2703 0.7193 0.8030; 0.1489 0.6493 0.5000; 0.5224 0.4667 0.8026; 0.2197 0.7693 0.1974; 0.4159 0.3926 0.5000; 0.5953 0.6012 0.5000; 0.7830 0.2250 0.8055; 0.4775 0.5306 0.1945; 0.6665 0.1659 0.5000; 0.8538 0.3555 0.5000; 0.7242 0.2818 0.1925; 0.9673 0.0223 0.1970; 0.7298 0.7865 0.6949; 0.9729 0.5307 0.6948; 0.5349 0.9814 0.3051; 0.4053 0.9051 0.0001; 0.7780 0.7256 0.3052; 0.6531 0.6575 0.9951; 0.8490 0.8485 0.0003; 0.9053 0.4052 0.9999; 0.8923 0.9068 0.5000", "Cl": "0.3566 0.8549 0.5000"}}, "notes_on_the_results": {"doubts": ["In r²SCAN+rVV10, PBEsol and the LDA the cell is polar, so its permittivity may be a frozen ferroelectric's, and far from that at room temperature."]}, "run_times": ["a search with the learned potential PET-MAD, 3 runs (48 atoms): 173 to 377 s each on 16 vCPUs (AMD EPYC).", "a search with the learned potential PET-MAD, 3 runs (48 atoms): 263 to 500 s each on 32 vCPUs (AMD EPYC, Intel Xeon).", "PBEsol relaxation in VASP, 14 runs (48 atoms): 180 to 1,322 s each on 32 vCPUs (AMD EPYC, Intel Xeon).", "PBEsol forces on displaced atoms in VASP, 25 runs (48 atoms): 1,090 to 2,882 s each on 32 vCPUs (AMD EPYC, Intel Xeon).", "r²SCAN+rVV10 relaxation in VASP, 4 runs (48 atoms): 521 to 2,220 s each on 32 vCPUs (AMD EPYC, Intel Xeon).", "PBEsol permittivity and Born charges by perturbation theory in VASP, 3 runs (48 atoms): 1,672 to 3,644 s each on 32 vCPUs (AMD EPYC).", "r²SCAN+rVV10 forces on displaced atoms in VASP, 12 runs (48 atoms): 1,066 to 2,513 s each on 32 vCPUs (AMD EPYC, Intel Xeon).", "r²SCAN+rVV10 forces on a crystal that slides across the grid in VASP, 3 runs (48 atoms): 985 to 2,663 s each on 16 vCPUs (AMD EPYC, Intel Xeon).", "r²SCAN+rVV10 relaxation under constant forces in VASP, 5 runs (48 atoms): 1,585 to 3,367 s each on 32 vCPUs (AMD EPYC).", "r²SCAN+rVV10 levels on a fine mesh in VASP (48 atoms): 1,511 s on 32 vCPUs (AMD EPYC).", "PBEsol relaxation under constant forces in VASP, 2 runs (48 atoms): 1,215 to 1,297 s each on 32 vCPUs (AMD EPYC).", "PBEsol levels on a fine mesh in VASP, 4 runs (48 atoms): 586 to 1,241 s each on 32 vCPUs (Intel Xeon).", "LDA relaxation in VASP, 3 runs (48 atoms): 223 to 973 s each on 32 vCPUs (AMD EPYC, Intel Xeon).", "LDA forces on displaced atoms in VASP, 10 runs (48 atoms): 173 to 2,956 s each on 32 vCPUs (AMD EPYC, Intel Xeon).", "LDA permittivity and Born charges by perturbation theory in VASP (48 atoms): 2,937 s on 32 vCPUs (Intel Xeon).", "LDA relaxation under constant forces in VASP, 4 runs (48 atoms): 402 to 1,318 s each on 32 vCPUs (AMD EPYC, Intel Xeon).", "LDA levels on a fine mesh in VASP (48 atoms): 770 s on 32 vCPUs (AMD EPYC).", "HSE06 single point in VASP, 3 runs (48 atoms): 1,517 to 2,199 s each on 32 vCPUs (AMD EPYC, Intel Xeon).", "dielectric-dependent hybrid single point in VASP (48 atoms): 1,331 s on 32 vCPUs (AMD EPYC)."]}